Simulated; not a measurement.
{"formula": "Cu4Zn3", "space_group": "I4/mmm", "property": "Bader charges", "method": {"name": "r²SCAN, with Bader's analysis of the density", "program": "our DFT code", "known_error": "In our tests on over 100 crystals, our DFT code's and VASP's mean charges of an element differed by 0.01 e in the median, and by about 0.3 e at most, in perchlorates, where our DFT code's match a calculation with all the electrons."}, "notes": ["Sites are numbered by element in the order of the structure's list, and are given only where an element's atoms differ by 0.05 e or more.", "A Bader charge is not an oxidation state: in a salt it's usually smaller, and in an alloy it also counts how the atoms share the space.", "Our own script averages the atoms' charges, and gives any maximum of the density on a bond between two like atoms of a non-metal or metalloid to those atoms.", "Electrons between the atoms, as in an electride, count as an atom's unless the density has a maximum there."], "values": {"mean_charges_e": {"Cu": -0.1, "Zn": 0.14}, "charges_of_unlike_sites_e": {"Zn1": 0.2, "Zn2": 0.11}, "mean_basin_volumes_Å3": {"Cu": 12.2, "Zn": 12.6}}, "structure": {"cell": {"a": 2.948, "c": 19.926}, "sites": [["Cu", "4e", 0, 0, 0.1393], ["Cu", "4e", 0, 0, 0.4293], ["Zn", "2a", 0, 0, 0], ["Zn", "4e", 0, 0, 0.2909]], "relaxed_in": "r²SCAN", "starting_structure": "a calculated one from the Alexandria database"}, "ground_state": {"method": "r²SCAN", "program": "our DFT code", "energy_above_hull_meV_per_atom": 38, "magnetic_order": "none"}, "notes_on_the_results": {"notes": ["The remaining notes are on the crystal's structure and ground state.", "Another structure of this formula, one from Alexandria in space group Immm, lies 29 meV per atom below the crystal."]}, "run_times": {"this_property": ["Our DFT code, r²SCAN single point with Bader charges (7 atoms, 1,152 k-points): 33 s on 4 vCPUs (Intel Xeon)."]}}